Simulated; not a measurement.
{"formula": "Sr2MgIn3Ga4", "space_group": "P-4m2", "property": "orbital make-up of the electronic states", "method": {"name": "r²SCAN, with Löwdin's projections of the states", "program": "our DFT code", "known_error": "In our tests on 61 crystals, our DFT code and VASP agreed within 0.05 eV on a centre and 1 point on a share nine times in ten, but another choice of orbitals often changes a share by 10 to 60% of itself, and typically moves a centre by 0.1 eV, or by 0.3 for an early metal's d and 0.7 for a metal's p."}, "notes": ["Our DFT code projects the states on free atoms' orbitals, made orthogonal by Löwdin's method, and our own script averages over energy, so counts and shares are approximate.", "A shell's centre is the mean energy of the middle 80% of its filled states, over all its element's atoms, and its marks are the means around their 10% and 90% points. Its count includes its share of the bonds, so a formally empty shell has one too.", "Energies are from the Fermi level, and states are counted down to −17 eV. A shell may have gaps between its marks, so its centre is a mean and needn't be a level. Weight in a distant band can pull a mark far out, and the centre too.", "Densities of states are of both spins, and are converged to about 5%, except beside narrow peaks and in dips. Those at the Fermi level are averaged over about 0.1 eV, so beside a steep edge they take in its tail.", "The rest of the states lies in shells that aren't named, such as most elements' outer s, or in no orbital, as between the atoms. Most metals' empty p shells aren't projected on, so their neighbours' counts and shares take in part of that weight.", "The empty d shell of Sr is projected on for the shares, and not for the counts.", "The d shell of Sr is wide enough to take in part of the neighbours' states, so its weight at the Fermi level can be too high.", "These states are calculated without spin–orbit coupling, which would split In 5p."], "values": {"filled_shells": {"In 5s": {"electrons_per_atom": 1.1, "centre_eV": -6.26, "lower_mark_eV": -9.1, "upper_mark_eV": -2.7}, "In 5p": {"electrons_per_atom": 2.4, "centre_eV": -3.24, "lower_mark_eV": -7.5, "upper_mark_eV": -0.8}, "Ga 4s": {"electrons_per_atom": 1.2, "centre_eV": -6.32, "lower_mark_eV": -9.1, "upper_mark_eV": -2.1}, "Ga 4p": {"electrons_per_atom": 2.5, "centre_eV": -2.67, "lower_mark_eV": -7.0, "upper_mark_eV": -0.6}}, "states_at_the_fermi_level_per_eV_per_atom": 0.26, "mean_states_per_eV_per_atom_in_ranges_from_the_fermi_level": {"−1.5 to 0 eV": 0.39, "−0.3 to 0 eV": 0.27, "0 to 0.3 eV": 0.23, "0 to 1.5 eV": 0.35}, "shares_at_the_fermi_level_percent": {"Ga 4p": 47, "Sr 4d": 19, "In 5p": 17, "Ga 4s": 9, "In 5s": 2, "the rest": 6}, "states_at_the_fermi_level_per_eV_per_atom_of_its_element": {"Sr 4d": 0.24, "In 5s": 0.02, "In 5p": 0.15, "Ga 4s": 0.059, "Ga 4p": 0.31}}, "structure": {"cell": {"a": 4.601, "c": 11.601}, "sites": [["Sr", "2g", 0, 0.5, 0.2562], ["Mg", "1a", 0, 0, 0], ["In", "1b", 0.5, 0.5, 0], ["In", "2g", 0, 0.5, 0.6332], ["Ga", "1c", 0.5, 0.5, 0.5], ["Ga", "1d", 0, 0, 0.5], ["Ga", "2g", 0, 0.5, 0.8626]], "relaxed_in": "r²SCAN", "starting_structure": "a calculated one from the Alexandria database"}, "ground_state": {"method": "r²SCAN", "program": "our DFT code", "energy_above_hull_meV_per_atom": 34, "magnetic_order": "none"}, "notes_on_the_results": {"notes": ["Within 1.5 eV of the Fermi level the density of states, per eV and atom and averaged over about 0.1 eV, is highest (0.54) at −1.30 eV. Within 1.5 eV of the Fermi level it is lowest (0.14) at +0.40 eV."]}, "run_times": {"this_property": ["Our DFT code, r²SCAN single point with density of states, 2 runs (10 atoms, 192 k-points, 1,176-point k-mesh for the density of states): 30 to 36 s each on 16 vCPUs (AMD EPYC).", "Of these, the runs added for the analysis of the shells (methods run: r²SCAN) used 9.6 vCPU-minutes.", "Of these, the runs added for the analysis of the Fermi level (methods run: r²SCAN) used 8.0 vCPU-minutes.", "A calculation may also rest on runs that weren't added for it."]}}